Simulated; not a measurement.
{"formula": "CrFeRh6", "space_group": "P4/mmm", "property": "electric field gradients and quadrupole couplings", "method": {"name": "r²SCAN", "program": "dft", "known_error": "In our tests on 74 crystals, none a known magnet or with a U, 83 quadrupole couplings lay typically 10% from the measured ones, but small ones can be far off, and in four salts with nearly degenerate d orbitals Fe's Mössbauer splittings were mostly 1.6 to 3 times too large."}, "notes": ["The gradients are for atoms at rest. Vzz is the tensor's principal value of largest size. A coupling is the size of eQVzz/h, for the isotope's tabulated quadrupole moment Q (Stone, IAEA, INDC(NDS)-0833, 2021). A site's number counts its element's sites in the structure's order.", "The gradients are those of the magnetic state, whose order, uneven filling of the orbitals or slight distortion can give a site a gradient or an asymmetry that the structure's symmetry forbids. Where it makes a site's atoms differ, the largest is given. An NQR line leaves out the hyperfine field of that order, which would split it.", "The remaining notes are on the crystal's structure and ground state.", "r²SCAN puts the magnetic metals Cr, Fe and Co too low in energy beside many of their compounds, so one that has been made can seem unstable, most of all where that element is among its competing phases.", "r²SCAN can give a metal moments that are too large, or that the real one lacks, and can choose the wrong order."], "caution": "Some of these results are doubtful; see the notes after them.", "structure": {"cell": {"a": 3.777, "c": 7.577}, "sites": [["Cr", "1a", 0, 0, 0], ["Fe", "1b", 0, 0, 0.5], ["Rh", "1c", 0.5, 0.5, 0], ["Rh", "1d", 0.5, 0.5, 0.5], ["Rh", "4i", 0, 0.5, 0.2488]], "relaxed_in": "r²SCAN", "starting_structure": "a calculated one from the Alexandria database"}, "values": {"sites": {"Cr": {"Vzz_1e21_V_per_m2": -0.21, "asymmetry": 0.0, "Vzz_axis": "along c", "isotope": "53Cr", "quadrupole_coupling_size_MHz": 0.767, "highest_NQR_line_MHz": 0.383}, "Fe": {"Vzz_1e21_V_per_m2": -1.21, "asymmetry": 0.0}, "Rh1": {"Vzz_1e21_V_per_m2": -2.78, "asymmetry": 0.0}, "Rh2": {"Vzz_1e21_V_per_m2": -0.84, "asymmetry": 0.0}, "Rh3": {"Vzz_1e21_V_per_m2": -1.56, "asymmetry": 0.27}}}, "ground_state": {"method": "r²SCAN", "program": "dft", "energy_above_hull_meV_per_atom": 11, "magnetic_order": "ferrimagnetic"}, "notes_on_the_results": {"notes": ["At Cr, a coarser mesh of k-points changes the gradient by 10%.", "By Löwdin's projections, Cr's d orbitals hold 4.91 electrons, and dxy + dx²−y² − (dxz + dyz)/2 − dz² is −0.01, with z along the axis of Vzz. These counts move charge from anions to cations, so they compare only between sites with like neighbours, and to about 0.03 electron. A positive imbalance makes Vzz more positive, but uneven p orbitals, which aren't counted, often outweigh it.", "At Fe, Rh1, Rh2 and Rh3, a coarser mesh of k-points may change the gradient by up to a quarter, or by 0.04 × 10²¹ V/m² where it is small."]}, "run_times": {"this_property": ["r²SCAN single point with electric field gradients, 2 runs (8 atoms, spin-polarised): 40 s (1,690 k-points) and 71 s (3,584 k-points) on 16 vCPUs (AMD EPYC).", "r²SCAN single point (8 atoms, 810 k-points, spin-polarised): 88 s on 4 vCPUs (AMD EPYC).", "Together these used 35 vCPU-minutes."]}}